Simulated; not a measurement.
{"material": "β-Al₁.₂₅In₀.₂₅Ga₀.₅O₃/β-In₀.₂₅Ga₁.₇₅O₃ on β-Ga₂O₃(010)", "family": "junctions of β-Ga₂O₃'s alloys", "design": {"substrate": "beta-Ga2O3", "face": "010", "first": "beta-Al1.25In0.25Ga0.5O3", "second": "beta-In0.25Ga1.75O3"}, "junction": "β-Al₁.₂₅In₀.₂₅Ga₀.₅O₃/β-In₀.₂₅Ga₁.₇₅O₃ on β-Ga₂O₃(010)", "structure": "β-gallia", "substrate": "β-Ga₂O₃", "face": "(010)", "method": {"program": "dft", "version": "0.2.0 for most permittivities and relaxations of superlattices", "settings": "PAW at 520 eV. Each layer is relaxed in r²SCAN as a strained bulk crystal. Its band edges are those of a dielectric-dependent hybrid, which is PBE0 with its share of exact exchange set once to the inverse of the layer's electronic permittivity in r²SCAN. r²SCAN adds the shifts from a finer k-mesh and from spin–orbit coupling. The potentials at the atoms of an r²SCAN superlattice line up the two layers, whose middles are held while the interfaces relax, and the barriers are the mean of its two interfaces'."}, "check_against_measurements": {"summary": "The barrier for electrons was compared with 10 measured junctions of β-(Al,Ga)₂O₃ on β-Ga₂O₃ (Bhuiyan et al., 2020, 2021 and 2023; Wakabayashi et al., 2018), each a valence offset from photoemission plus measured gaps, with up to 52% Al, which was rounded to eighths. Its mean error was 0.07 eV in a value and 0.12 eV in a change between two junctions, but nine of the ten come from one laboratory and are uncertain by 0.15 to 0.2 eV, and four are on (100), which isn't offered here since its calculated value depends by up to 0.2 eV on where the alloy's cell is cut. The barrier for holes, on which the type of alignment rests, failed its check, and the face's effect, alloys with In or more Al, other substrates and the gaps are unchecked.", "properties": {"barrier for electrons": {"bar": "met", "least_change_taken_as_resolved": "0.2 eV"}}, "failed": {"barrier for holes": "an error in a change of 0.133 eV, against a bar of 0.06 and 0.125 for predicting no change"}}, "warnings": "An alloy is one small ordered cell, the interfaces are undoped, and the atoms don't vibrate. Whether a layer could be grown, or would relax its strain, separate or take another structure, is untested.", "definitions": "The barrier for electrons is the second layer's conduction edge less the first's, and that for holes is the first's valence edge less the second's. Of the four methods, the last is the result, and the only one that the check against measurements speaks of. The substrate only sets the lattice in the plane. Strain is positive under tension, against a lattice that in an alloy is interpolated linearly between calculated ones.", "barriers_from_the_first_layer_into_the_second_eV": {"r²SCAN": {"electrons": -0.898, "holes": 0.206}, "HSE06": {"electrons": -0.826, "holes": 0.174}, "dielectric-dependent hybrid": {"electrons": -0.971, "holes": -0.102}, "that hybrid with spin–orbit coupling": {"electrons": -0.971, "holes": -0.101}}, "calculated_alignment": "straddling (type I)", "layers": [{"material": "β-Al₁.₂₅In₀.₂₅Ga₀.₅O₃", "is_an_ordered_model_of_an_alloy": true, "strains_along_the_cell_vectors_in_the_plane_percent": [1.15, 0.8], "principal_strains_in_the_plane_percent": [0.55, 1.26], "strain_along_the_growth_percent": -0.57, "mean_bonds_A": {"In–O": 2.133, "Al–O": 1.956, "Al–O in tetrahedra": 1.788, "Ga–O in tetrahedra": 1.842}, "electronic_permittivity_r2scan": 3.31, "share_of_exact_exchange": 0.302, "orbitals_of_the_edges_r2scan": {"valence": {"O 2p": 0.978, "Al 3p": 0.013}, "conduction": {"O 2s": 0.274, "O 2p": 0.115, "In 5s": 0.183, "In 5p": 0.007, "Al 3s": 0.153, "Al 3p": 0.016, "Ga 4s": 0.248}}, "gap_eV": {"r²SCAN": 3.557, "HSE06": 4.651, "dielectric-dependent hybrid": 5.918, "that hybrid with spin–orbit coupling": 5.919}, "structure_before_relaxing_A": {"symbols": ["O", "O", "O", "O", "O", "O", "O", "O", "O", "O", "O", "O", "In", "Al", "Al", "Al", "Al", "Al", "Ga", "Ga"], "cell": [[5.809, 0.0, 0.0], [-2.925066, 11.899769, 0.0], [0.0, 0.0, 2.988865]], "positions": [[0.156354, 1.963462, 0.0], [2.764431, 2.05866, 0.0], [0.04208, 5.902285, 0.0], [2.841854, 5.997484, 0.0], [0.119503, 9.841109, 0.0], [2.72758, 9.936307, 0.0], [4.304387, 0.047599, 1.494432], [1.582036, 3.891225, 1.494432], [4.190113, 3.986423, 1.494432], [-1.306179, 7.913346, 1.494432], [1.301898, 8.008545, 1.494432], [-1.420453, 11.85217, 1.494432], [2.990452, 4.045922, 0.0], [-0.106518, 7.853848, 0.0], [1.356015, 1.903963, 1.494432], [1.527919, 9.995806, 1.494432], [4.354899, 1.070979, 0.0], [-1.470965, 10.82879, 0.0], [-0.008432, 4.878905, 1.494432], [2.892366, 7.020864, 1.494432]]}, "structure_after_relaxing_A": {"symbols": ["O", "O", "O", "O", "O", "O", "O", "O", "O", "O", "O", "O", "In", "Al", "Al", "Al", "Al", "Al", "Ga", "Ga"], "cell": [[5.809, 0.0, 0.0], [-2.925066, 11.899769, 0.0], [0.0, 0.0, 2.987773]], "positions": [[0.133352, 1.700759, 0.0], [2.716427, 1.838043, 0.0], [0.10988, 6.065597, -0.0], [2.877985, 6.17653, -0.0], [0.094466, 9.885419, 0.0], [2.68972, 10.014821, 0.0], [4.275379, 0.016334, 1.493887], [1.431247, 3.733743, 1.493887], [4.381359, 3.947038, 1.493887], [-1.205162, 7.995172, 1.493887], [1.296515, 8.153105, 1.493887], [-1.458646, 11.726856, 1.493887], [2.957136, 4.036182, 0.0], [-0.040671, 7.960462, -0.0], [1.29331, 1.702451, 1.493887], [1.490793, 10.069649, 1.493887], [4.317387, 0.966297, 0.0], [-1.501552, 10.782545, 0.0], [0.045787, 4.989192, 1.493887], [2.934628, 7.237497, 1.493887]]}}, {"material": "β-In₀.₂₅Ga₁.₇₅O₃", "is_an_ordered_model_of_an_alloy": true, "strains_along_the_cell_vectors_in_the_plane_percent": [-0.89, -1.46], "principal_strains_in_the_plane_percent": [-1.8, -0.75], "strain_along_the_growth_percent": 0.91, "mean_bonds_A": {"In–O": 2.131, "Ga–O": 2.003, "Ga–O in tetrahedra": 1.841}, "electronic_permittivity_r2scan": 3.8, "share_of_exact_exchange": 0.263, "orbitals_of_the_edges_r2scan": {"valence": {"O 2p": 0.984, "Ga 3d": 0.012}, "conduction": {"O 2s": 0.313, "O 2p": 0.016, "In 5s": 0.104, "Ga 4s": 0.558, "Ga 4p": 0.008}}, "gap_eV": {"r²SCAN": 2.866, "HSE06": 3.999, "dielectric-dependent hybrid": 4.845, "that hybrid with spin–orbit coupling": 4.846}, "structure_before_relaxing_A": {"symbols": ["O", "O", "O", "O", "O", "O", "O", "O", "O", "O", "O", "O", "In", "Ga", "Ga", "Ga", "Ga", "Ga", "Ga", "Ga"], "cell": [[5.809, 0.0, 0.0], [-2.925066, 11.899769, 0.0], [0.0, 0.0, 3.109887]], "positions": [[0.156354, 1.963462, 0.0], [2.764431, 2.05866, 0.0], [0.04208, 5.902285, 0.0], [2.841854, 5.997484, 0.0], [0.119503, 9.841109, 0.0], [2.72758, 9.936307, 0.0], [4.304387, 0.047599, 1.554943], [1.582036, 3.891225, 1.554943], [4.190113, 3.986423, 1.554943], [-1.306179, 7.913346, 1.554943], [1.301898, 8.008545, 1.554943], [-1.420453, 11.85217, 1.554943], [2.990452, 4.045922, 0.0], [-0.106518, 7.853848, 0.0], [1.356015, 1.903963, 1.554943], [1.527919, 9.995806, 1.554943], [4.354899, 1.070979, 0.0], [-1.470965, 10.82879, 0.0], [-0.008432, 4.878905, 1.554943], [2.892366, 7.020864, 1.554943]]}, "structure_after_relaxing_A": {"symbols": ["O", "O", "O", "O", "O", "O", "O", "O", "O", "O", "O", "O", "In", "Ga", "Ga", "Ga", "Ga", "Ga", "Ga", "Ga"], "cell": [[5.809, 0.0, 0.0], [-2.925066, 11.899769, 0.0], [0.0, 0.0, 3.114015]], "positions": [[0.124388, 1.845906, 0.0], [2.699925, 1.914198, 0.0], [0.081473, 5.960516, -0.0], [2.884806, 6.1848, -0.0], [0.124481, 9.860143, -0.0], [2.716073, 9.915965, 0.0], [4.298058, 0.012219, 1.557008], [1.491757, 3.828511, 1.557008], [4.354042, 3.953221, 1.557008], [-1.255547, 7.968567, 1.557008], [1.29488, 8.059449, 1.557008], [-1.4658, 11.780909, 1.557008], [2.986466, 4.070566, -0.0], [-0.081876, 7.893461, -0.0], [1.287049, 1.800405, 1.557008], [1.520232, 10.016515, 1.557008], [4.311477, 0.996902, 0.0], [-1.484358, 10.798468, 0.0], [0.034155, 4.96661, 1.557008], [2.917659, 7.170362, 1.557008]]}}], "superlattice": {"thicknesses_A": {"β-Al₁.₂₅In₀.₂₅Ga₀.₅O₃": 10.5, "β-In₀.₂₅Ga₁.₇₅O₃": 10.9}, "atoms_held": [2, 5, 9, 12, 16, 19, 22, 25, 29, 32, 36, 39, 44, 47, 50, 53, 58, 61, 64, 67, 71, 74, 78, 81, 85, 88, 93, 96, 100, 103, 107, 110, 113, 116, 121, 124, 127, 130, 135, 138], "structure_before_relaxing_A": {"symbols": ["O", "O", "O", "O", "O", "O", "O", "O", "O", "O", "O", "O", "O", "O", "O", "O", "O", "O", "O", "O", "O", "O", "O", "O", "O", "O", "O", "O", "O", "O", "O", "O", "O", "O", "O", "O", "O", "O", "O", "O", "O", "O", "In", "In", "In", "In", "Al", "Al", "Al", "Al", "Al", "Al", "Al", "Al", "Al", "Al", "Al", "Al", "Al", "Al", "Al", "Al", "Al", "Ga", "Ga", "Ga", "Ga", "Ga", "Ga", "Ga", "O", "O", "O", "O", "O", "O", "O", "O", "O", "O", "O", "O", "O", "O", "O", "O", "O", "O", "O", "O", "O", "O", "O", "O", "O", "O", "O", "O", "O", "O", "O", "O", "O", "O", "O", "O", "O", "O", "O", "O", "O", "O", "In", "In", "In", "Ga", "Ga", "Ga", "Ga", "Ga", "Ga", "Ga", "Ga", "Ga", "Ga", "Ga", "Ga", "Ga", "Ga", "Ga", "Ga", "Ga", "Ga", "Ga", "Ga", "Ga", "Ga", "Ga", "Ga", "Ga"], "cell": [[5.809, 0.0, 0.0], [-2.925066, 11.899769, 0.0], [0.0, 0.0, 21.356258]], "positions": [[0.133352, 1.700759, -0.0], [0.133352, 1.700759, 2.987773], [0.133352, 1.700759, 5.975546], [0.133352, 1.700759, 8.963319], [2.716427, 1.838043, 2.987773], [2.716427, 1.838043, 5.975546], [2.716427, 1.838043, 8.963319], [0.10988, 6.065597, -0.0], [0.10988, 6.065597, 2.987773], [0.10988, 6.065597, 5.975546], [0.10988, 6.065597, 8.963319], [2.877985, 6.17653, 2.987773], [2.877985, 6.17653, 5.975546], [2.877985, 6.17653, 8.963319], [0.094466, 9.885419, -0.0], [0.094466, 9.885419, 2.987773], [0.094466, 9.885419, 5.975546], [0.094466, 9.885419, 8.963319], [2.68972, 10.014821, 2.987773], [2.68972, 10.014821, 5.975546], [2.68972, 10.014821, 8.963319], [4.275379, 0.016334, 1.493887], [4.275379, 0.016334, 4.48166], [4.275379, 0.016334, 7.469433], [1.431247, 3.733743, 1.493887], [1.431247, 3.733743, 4.48166], [1.431247, 3.733743, 7.469433], [1.431247, 3.733743, 10.457206], [4.381359, 3.947038, 1.493887], [4.381359, 3.947038, 4.48166], [4.381359, 3.947038, 7.469433], [-1.205162, 7.995172, 1.493887], [-1.205162, 7.995172, 4.48166], [-1.205162, 7.995172, 7.469433], [-1.205162, 7.995172, 10.457206], [1.296515, 8.153105, 1.493887], [1.296515, 8.153105, 4.48166], [1.296515, 8.153105, 7.469433], [-1.458646, 11.726856, 1.493887], [-1.458646, 11.726856, 4.48166], [-1.458646, 11.726856, 7.469433], [-1.458646, 11.726856, 10.457206], [2.957136, 4.036182, -0.0], [2.957136, 4.036182, 2.987773], [2.957136, 4.036182, 5.975546], [2.957136, 4.036182, 8.963319], [-0.040671, 7.960462, 2.987773], [-0.040671, 7.960462, 5.975546], [-0.040671, 7.960462, 8.963319], [1.29331, 1.702451, 1.493887], [1.29331, 1.702451, 4.48166], [1.29331, 1.702451, 7.469433], [1.490793, 10.069649, 1.493887], [1.490793, 10.069649, 4.48166], [1.490793, 10.069649, 7.469433], [1.490793, 10.069649, 10.457206], [4.317387, 0.966297, -0.0], [4.317387, 0.966297, 2.987773], [4.317387, 0.966297, 5.975546], [4.317387, 0.966297, 8.963319], [-1.501552, 10.782545, 2.987773], [-1.501552, 10.782545, 5.975546], [-1.501552, 10.782545, 8.963319], [0.045787, 4.989192, 1.493887], [0.045787, 4.989192, 4.48166], [0.045787, 4.989192, 7.469433], [2.934628, 7.237497, 1.493887], [2.934628, 7.237497, 4.48166], [2.934628, 7.237497, 7.469433], [2.934628, 7.237497, 10.457206], [0.124388, 1.845906, 12.014213], [0.124388, 1.845906, 15.128228], [0.124388, 1.845906, 18.242243], [2.699925, 1.914198, 12.014213], [2.699925, 1.914198, 15.128228], [2.699925, 1.914198, 18.242243], [2.699925, 1.914198, -0.0], [0.081473, 5.960516, 12.014213], [0.081473, 5.960516, 15.128228], [0.081473, 5.960516, 18.242243], [2.884806, 6.1848, 12.014213], [2.884806, 6.1848, 15.128228], [2.884806, 6.1848, 18.242243], [2.884806, 6.1848, -0.0], [0.124481, 9.860143, 12.014213], [0.124481, 9.860143, 15.128228], [0.124481, 9.860143, 18.242243], [2.716073, 9.915965, 12.014213], [2.716073, 9.915965, 15.128228], [2.716073, 9.915965, 18.242243], [2.716073, 9.915965, -0.0], [4.298058, 0.012219, 10.457206], [4.298058, 0.012219, 13.571221], [4.298058, 0.012219, 16.685236], [4.298058, 0.012219, 19.799251], [1.491757, 3.828511, 13.571221], [1.491757, 3.828511, 16.685236], [1.491757, 3.828511, 19.799251], [4.354042, 3.953221, 10.457206], [4.354042, 3.953221, 13.571221], [4.354042, 3.953221, 16.685236], [4.354042, 3.953221, 19.799251], [-1.255547, 7.968567, 13.571221], [-1.255547, 7.968567, 16.685236], [-1.255547, 7.968567, 19.799251], [1.29488, 8.059449, 10.457206], [1.29488, 8.059449, 13.571221], [1.29488, 8.059449, 16.685236], [1.29488, 8.059449, 19.799251], [-1.4658, 11.780909, 13.571221], [-1.4658, 11.780909, 16.685236], [-1.4658, 11.780909, 19.799251], [2.986466, 4.070566, 12.014213], [2.986466, 4.070566, 15.128228], [2.986466, 4.070566, 18.242243], [-0.081876, 7.893461, 12.014213], [-0.081876, 7.893461, 15.128228], [-0.081876, 7.893461, 18.242243], [-0.081876, 7.893461, -0.0], [1.287049, 1.800405, 10.457206], [1.287049, 1.800405, 13.571221], [1.287049, 1.800405, 16.685236], [1.287049, 1.800405, 19.799251], [1.520232, 10.016515, 13.571221], [1.520232, 10.016515, 16.685236], [1.520232, 10.016515, 19.799251], [4.311477, 0.996902, 12.014213], [4.311477, 0.996902, 15.128228], [4.311477, 0.996902, 18.242243], [-1.484358, 10.798468, 12.014213], [-1.484358, 10.798468, 15.128228], [-1.484358, 10.798468, 18.242243], [-1.484358, 10.798468, -0.0], [0.034155, 4.96661, 10.457206], [0.034155, 4.96661, 13.571221], [0.034155, 4.96661, 16.685236], [0.034155, 4.96661, 19.799251], [2.917659, 7.170362, 13.571221], [2.917659, 7.170362, 16.685236], [2.917659, 7.170362, 19.799251]]}, "structure_after_relaxing_A": {"symbols": ["O", "O", "O", "O", "O", "O", "O", "O", "O", "O", "O", "O", "O", "O", "O", "O", "O", "O", "O", "O", "O", "O", "O", "O", "O", "O", "O", "O", "O", "O", "O", "O", "O", "O", "O", "O", "O", "O", "O", "O", "O", "O", "In", "In", "In", "In", "Al", "Al", "Al", "Al", "Al", "Al", "Al", "Al", "Al", "Al", "Al", "Al", "Al", "Al", "Al", "Al", "Al", "Ga", "Ga", "Ga", "Ga", "Ga", "Ga", "Ga", "O", "O", "O", "O", "O", "O", "O", "O", "O", "O", "O", "O", "O", "O", "O", "O", "O", "O", "O", "O", "O", "O", "O", "O", "O", "O", "O", "O", "O", "O", "O", "O", "O", "O", "O", "O", "O", "O", "O", "O", "O", "O", "In", "In", "In", "Ga", "Ga", "Ga", "Ga", "Ga", "Ga", "Ga", "Ga", "Ga", "Ga", "Ga", "Ga", "Ga", "Ga", "Ga", "Ga", "Ga", "Ga", "Ga", "Ga", "Ga", "Ga", "Ga", "Ga", "Ga"], "cell": [[5.809, 0.0, 0.0], [-2.925066, 11.899769, 0.0], [0.0, 0.0, 21.356258]], "positions": [[0.112268, 1.740305, 0.033729], [0.127689, 1.722699, 2.995928], [0.133352, 1.700759, 5.975546], [0.098676, 1.738639, 8.909502], [2.720593, 1.845512, 2.997125], [2.716427, 1.838043, 5.975546], [2.73568, 1.858774, 8.9187], [0.098925, 5.978679, -0.051003], [0.106675, 6.04767, 2.974611], [0.10988, 6.065597, 5.975546], [0.099836, 6.055554, 8.984385], [2.873687, 6.165304, 2.989848], [2.877985, 6.17653, 5.975546], [2.874184, 6.173697, 8.983219], [0.139192, 9.881508, 0.019472], [0.093701, 9.884352, 2.987263], [0.094466, 9.885419, 5.975546], [0.089976, 9.873131, 8.966045], [2.690198, 10.018093, 2.997433], [2.68972, 10.014821, 5.975546], [2.687577, 10.00442, 8.956946], [4.285227, 0.011187, 1.490345], [4.275379, 0.016334, 4.48166], [4.271099, 0.004402, 7.461677], [1.448303, 3.734753, 1.47561], [1.431247, 3.733743, 4.48166], [1.441651, 3.743447, 7.477171], [1.465474, 3.809975, 10.493793], [4.370006, 3.944898, 1.472752], [4.381359, 3.947038, 4.48166], [4.380714, 3.965315, 7.472804], [-1.232793, 7.981981, 1.538006], [-1.205162, 7.995172, 4.48166], [-1.205192, 7.987503, 7.470001], [-1.230124, 7.981714, 10.43638], [1.304639, 8.134258, 1.549401], [1.296515, 8.153105, 4.48166], [1.296081, 8.144866, 7.465792], [-1.455319, 11.77837, 1.545982], [-1.458646, 11.726856, 4.48166], [-1.460302, 11.727232, 7.47066], [-1.461541, 11.735023, 10.429993], [2.973951, 4.040467, -0.04471], [2.962593, 4.036238, 2.983136], [2.957136, 4.036182, 5.975546], [2.976345, 4.045111, 8.982611], [-0.035205, 7.945792, 2.997131], [-0.040671, 7.960462, 5.975546], [-0.040171, 7.946919, 8.961394], [1.301848, 1.736515, 1.51087], [1.29331, 1.702451, 4.48166], [1.30348, 1.711682, 7.453038], [1.484986, 10.056188, 1.519687], [1.490793, 10.069649, 4.48166], [1.49186, 10.060829, 7.46479], [1.486775, 10.041401, 10.448708], [4.313819, 0.977643, 0.00512], [4.320131, 0.968133, 2.987112], [4.317387, 0.966297, 5.975546], [4.308906, 0.960152, 8.947323], [-1.501222, 10.777327, 2.997994], [-1.501552, 10.782545, 5.975546], [-1.504546, 10.765714, 8.953744], [0.04706, 4.961316, 1.484657], [0.045787, 4.989192, 4.48166], [0.054072, 4.991675, 7.475891], [2.920221, 7.211, 1.481366], [2.934628, 7.237497, 4.48166], [2.935425, 7.22632, 7.480828], [2.919677, 7.217655, 10.49409], [0.115324, 1.804079, 12.014607], [0.124388, 1.845906, 15.128228], [0.12157, 1.830341, 18.24484], [2.690685, 1.899626, 12.017514], [2.699925, 1.914198, 15.128228], [2.69403, 1.90252, 18.239844], [2.7356, 1.858587, 0.027574], [0.092717, 5.990713, 12.040351], [0.081473, 5.960516, 15.128228], [0.083854, 5.969085, 18.233001], [2.886134, 6.19954, 12.02726], [2.884806, 6.1848, 15.128228], [2.884155, 6.174758, 18.233591], [2.885417, 6.177537, -0.04119], [0.137288, 9.879894, 11.967882], [0.124481, 9.860143, 15.128228], [0.13033, 9.871293, 18.240621], [2.672895, 9.942753, 11.951865], [2.716073, 9.915965, 15.128228], [2.709101, 9.928258, 18.24855], [2.685478, 9.938702, 0.038625], [4.283467, -0.009773, 10.431636], [4.289266, 0.007577, 13.574087], [4.298058, 0.012219, 16.685236], [4.2986, 0.050414, 19.848434], [1.483586, 3.82269, 13.577994], [1.491757, 3.828511, 16.685236], [1.474727, 3.797613, 19.787763], [4.371908, 3.951343, 10.510759], [4.354092, 3.955419, 13.576586], [4.354042, 3.953221, 16.685236], [4.360488, 3.932289, 19.774408], [-1.260481, 7.998463, 13.568436], [-1.255547, 7.968567, 16.685236], [-1.263016, 7.997544, 19.786328], [1.302125, 8.136015, 10.422666], [1.296087, 8.07412, 13.565514], [1.29488, 8.059449, 16.685236], [1.297615, 8.079564, 19.790795], [-1.474507, 11.761516, 13.561801], [-1.4658, 11.780909, 16.685236], [-1.46398, 11.762625, 19.792418], [2.973151, 4.068634, 12.034236], [2.986466, 4.070566, 15.128228], [2.980428, 4.053939, 18.233298], [-0.080589, 7.920147, 12.009637], [-0.081876, 7.893461, 15.128228], [-0.07625, 7.905718, 18.239519], [-0.073383, 7.915207, -0.022455], [1.269479, 1.755723, 10.457877], [1.28219, 1.784625, 13.565958], [1.287049, 1.800405, 16.685236], [1.262413, 1.772715, 19.818415], [1.526014, 10.02216, 13.557838], [1.520232, 10.016515, 16.685236], [1.523449, 10.045644, 19.811815], [4.294833, 0.96564, 11.998804], [4.311477, 0.996902, 15.128228], [4.305117, 0.986197, 18.254373], [-1.501031, 10.783062, 11.999673], [-1.484358, 10.798468, 15.128228], [-1.48407, 10.794345, 18.234269], [-1.496409, 10.794497, -0.00232], [0.034614, 4.994137, 10.49064], [0.032754, 4.968047, 13.575228], [0.034155, 4.96661, 16.685236], [0.030471, 4.960306, 19.773923], [2.919481, 7.180506, 13.581395], [2.917659, 7.170362, 16.685236], [2.916569, 7.178117, 19.774221]]}}, "run_times": ["r²SCAN relaxation of a strained layer in the DFT code (20 atoms): 37 s on 16 vCPUs (AMD EPYC).", "r²SCAN bands and permittivity of a strained layer in the DFT code (20 atoms): 96 s on 16 vCPUs (AMD EPYC).", "r²SCAN, HSE06, dielectric-dependent hybrid and spin–orbit levels of a strained layer in the DFT code (20 atoms): 104 s on 16 vCPUs (AMD EPYC).", "r²SCAN relaxation of a strained layer in the DFT code (20 atoms): 55 s on 16 vCPUs (AMD EPYC).", "r²SCAN bands and permittivity of a strained layer in the DFT code (20 atoms): 321 s on 16 vCPUs (AMD EPYC).", "r²SCAN, HSE06, dielectric-dependent hybrid and spin–orbit levels of a strained layer in the DFT code (20 atoms): 89 s on 16 vCPUs (AMD EPYC).", "r²SCAN relaxation of the superlattice (140 atoms): 146 s on 16 vCPUs (AMD EPYC)."]}